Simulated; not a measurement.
{"formula": "MgS", "space_group": "Fm-3m", "property": "the elastic constants, and the bulk, shear and Young's moduli", "method": {"name": "small strains, starting from the crystal as relaxed in vdW-DF2", "program": "VASP 6.6.1", "run_in": "vdW-DF2", "as_run": ["VASP strained the relaxed crystal, in vdW-DF2."], "in_general": "The cell is strained slightly along each independent direction, its atoms are relaxed, and the elastic constants are read from the stresses, in the ground state's own method and magnetic order. The moduli are Hill's means for a dense polycrystal at 0 K. They say how a perfect crystal gives at first, and nothing of when it yields or breaks. Our DFT code, VASP or ABINIT gives the forces and stresses, and our own scripts fit the constants to them. Outside our DFT code they also relax the atoms, and they correct VASP's stress for its cutoff."}, "notes": ["VASP strained the relaxed crystal, in vdW-DF2."], "structure": {"cell": {"a": 5.301}, "sites": [["Mg", "4a", 0, 0, 0], ["S", "4b", 0.5, 0.5, 0.5]], "relaxed_in": "vdW-DF2", "starting_structure": "a measured one from the Crystallography Open Database"}, "values": {"bulk_modulus_in_GPa": 69, "shear_modulus_in_GPa": 48, "Young's_modulus_in_GPa": 117}, "notes_on_the_results": {"notes": ["Elastic constants in GPa (atoms relaxed under strains of about 1%): C₁₁ = 119, C₁₂ = 43.1, C₄₄ = 56.1.", "A polycrystal, by Hill's mean: bulk modulus 68.5 GPa, shear modulus 48.0 GPa, Young's modulus 117 GPa, Poisson's ratio 0.22."]}, "run_times": {"this_calculation": ["The learned potential PET-OMat, finite-difference Hessian to precondition DFT's relaxation, 2 runs (2 atoms): 1 to 2 s each on 4 vCPUs (AMD EPYC).", "VASP, vdW-DF2 relaxation in a fixed cell for the elastic constants, 2 runs (2 atoms, 8×8×8 k-mesh, 1 step): 15 s each on 16 vCPUs (AMD EPYC).", "Together these used 8.2 vCPU-minutes."]}}